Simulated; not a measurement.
{"formula": "Cr2ZrTaO8", "space_group": "Cmmm", "property": "surface energy and work function", "of": {"face": "(1 1 0)", "terminations": ["2 O, with 2 Cr at 0.87 Å beneath it as cut", "2 O, with ZrTa at 0.93 Å beneath it as cut"]}, "method": {"name": "r²SCAN on a slab", "program": "dft", "known_error": "In our r²SCAN tests on four faces of Fe and Ni, work functions were 0.25 to 1.0 eV too low, and Fe's mean surface energy matched measurement; other magnets' are untested."}, "notes": ["The slab was started in the crystal's magnetic order, and no other was tried at the face.", "The surface stress is rough: in our test on one face of a metal, it went from 0.8 to 1.9 N/m with the mesh and the thickness.", "The moments are sizes, for each element's outermost atoms, however deep those lie. Each is within a sphere whose radius is about 0.4 of its atom's shortest bond, so a change in that bond at the face changes the value by that alone.", "The cut breaks 7.0 Cr–O (1.95 Å), 3.5 Ta–O (2.01 Å) and 3.5 Zr–O (2.07 Å) bonds per nm², for the two new faces together.", "The slab's two sides differ, so its energy and stress are their means, and any pair of numbers is in the order of the terminations.", "The slab's atoms weren't shaken in DFT, so any distortion that orders the orbitals at the face may have been missed. In our tests with a U on six faces whose ions have a choice of orbitals, shaking lowered two surface energies, by 12 and 23%.", "The slab is bare and stoichiometric. A learned potential (PET-OMat) chose its cut and starting positions, from which r²SCAN relaxed it, with its middle held. A reconstruction may have been missed, and no other thickness was tried.", "The values leave out spin–orbit coupling.", "The remaining notes are on the crystal's structure and ground state.", "Without a U, r²SCAN can turn an insulating oxide or halide with moments into a metal.", "r²SCAN can give a metal moments that are too large, or that the real one lacks, and can choose the wrong order."], "caution": "Some of these results are doubtful; see the notes after them.", "structure": {"cell": {"a": 6.544, "b": 6.535, "c": 6.162}, "sites": [["Cr", "4k", 0, 0, 0.2501], ["Zr", "2b", 0.5, 0, 0], ["Ta", "2c", 0.5, 0, 0.5], ["O", "4g", 0.1831, 0, 0], ["O", "4h", 0.1931, 0, 0.5], ["O", "8n", 0, 0.2982, 0.2623]], "relaxed_in": "r²SCAN", "starting_structure": "a calculated one from the Alexandria database", "slab": {"atoms": 36, "thickness_A": 13.9, "surface_cell": {"a": 4.62, "b": 6.16, "gamma": 90.0}}}, "values": {"mean_surface_energy_J_per_m2": 1.22, "work_function_eV": [6.05, 6.28], "mean_tensile_surface_stress_averaged_over_directions_N_per_m": 0.7, "outer_atoms_move_out_from_slab_middle_A": [{"O": -0.02}, {"O": 0.1}], "moment_within_spheres_of_topmost_atoms_μB": [{"Cr": 1.91}, {"Cr": 2.23}], "their_moment_within_spheres_in_the_crystal_μB": [{"Cr": 2.15}, {"Cr": 2.15}]}, "ground_state": {"method": "r²SCAN", "program": "dft", "energy_above_hull_meV_per_atom": 69, "magnetic_order": "ferromagnetic"}, "notes_on_the_results": {"notes": ["In r²SCAN+U (U = 1 eV on Cr) the crystal is a metal. Here it's relaxed and cut without the U, which our slabs keep only for closed shells, or for magnets with a clear gap. The slab's d or f electrons may still have settled in other orbitals than the crystal's, which isn't checked directly.", "The remaining notes are on the crystal's structure and ground state.", "The ground state's Fermi level lies about 0.6 eV below a gap of about 0.8 eV, with 1 hole between them for every 12 atoms."]}, "run_times": {"this_property": ["The learned potential PET-OMat, first guess at the structure, which DFT may not use (12 atoms): 10 s on 4 vCPUs (Intel Xeon).", "The learned potential PET-OMat, screening and relaxations of candidate slabs, 3 runs (at most 96 atoms): from 92 s (1 face) to 6.0 min (13 faces) on 16 vCPUs (Intel Xeon), summing to 9.6 min.", "r²SCAN relaxation in a fixed cell, 3 runs (spin-polarised, cell with vacuum): from 92 s (48 atoms, 36 k-points, 6 steps) to 2.5 min (36 atoms, 48 k-points, 7 steps) on 16 vCPUs (Intel Xeon), summing to 6.3 min.", "r²SCAN single point, 6 runs (spin-polarised): from 47 s (12 atoms, 1,620 k-points) to 2.5 min (36 atoms, 108 k-points, cell with vacuum) on 16 vCPUs, summing to 8.1 min.", "Together these used 6.4 vCPU-hours.", "These runs were for 3 cuts of its faces together."]}}